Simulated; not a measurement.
{"formula": "Sr3Pt2Si4", "space_group": "C2/m", "property": "Bader charges", "method": {"name": "r²SCAN, with Bader's analysis of the density", "program": "our DFT code", "known_error": "In our tests on over 100 crystals, our DFT code's and VASP's mean charges of an element differed by 0.01 e in the median, and by about 0.3 e at most, in perchlorates, where our DFT code's match a calculation with all the electrons."}, "notes": ["Sites are numbered by element in the order of the structure's list, and are given only where an element's atoms differ by 0.05 e or more.", "A Bader charge is not an oxidation state: in a salt it's usually smaller, and in an alloy it also counts how the atoms share the space.", "Our own script averages the atoms' charges, and gives any maximum of the density on a bond between two like atoms of a non-metal or metalloid to those atoms.", "Electrons between the atoms, as in an electride, count as an atom's unless the density has a maximum there.", "The values leave out spin–orbit coupling."], "values": {"mean_charges_e": {"Sr": 1.42, "Pt": -1.95, "Si": -0.09}, "charges_of_unlike_sites_e": {"Si1": 0.22, "Si2": -0.4}, "mean_basin_volumes_Å3": {"Sr": 19.1, "Pt": 31.9, "Si": 22.0}}, "structure": {"cell": {"a": 12.043, "b": 3.981, "c": 8.76, "beta": 94.9}, "sites": [["Sr", "2a", 0, 0, 0], ["Sr", "4i", 0.3317, 0, 0.3352], ["Pt", "4i", 0.3902, 0, 0.7225], ["Si", "4i", 0.0526, 0, 0.3892], ["Si", "4i", 0.2803, 0, 0.9383]], "relaxed_in": "r²SCAN", "starting_structure": "a calculated one from the Alexandria database"}, "ground_state": {"method": "r²SCAN", "program": "our DFT code", "energy_above_hull_meV_per_atom": 23, "magnetic_order": "none"}, "run_times": {"this_property": ["Our DFT code, r²SCAN single point with Bader charges (9 atoms, 432 k-points): 10 s on 16 vCPUs (AMD EPYC)."]}}